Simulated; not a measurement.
{"formula": "Hf6PtSn2", "space_group": "P-62m", "property": "plasma frequency and Fermi velocity", "method": {"name": "r²SCAN", "program": "The DFT code and BoltzTraP2 26.3.1", "known_error": "In our tests on 28 metals, its plasma frequencies missed the measured ones by 13% in the median and were mostly too high, most of all in the magnets Fe and FeSn, at 1.7 and 2.6 times the measured."}, "notes": ["BoltzTraP2 interpolated the bands from 120 irreducible k-points. The sums over the Fermi surface are at 300 K, without spin–orbit coupling. The plasma frequency is Drude's, unscreened. All electrons are taken to have one mean free path λ, which isn't calculated. Correlations that make electrons heavier are left out."], "structure": {"cell": {"a": 7.927, "c": 3.517}, "sites": [["Hf", "3f", 0.3978, 0, 0], ["Hf", "3g", 0.7448, 0, 0.5], ["Pt", "1a", 0, 0, 0], ["Sn", "2d", "1/3", "2/3", 0.5]], "relaxed_in": "r²SCAN", "starting_structure": "a calculated one, made by putting other elements into a structure from the Materials Project or the Crystallography Open Database and relaxing it with the learned potential PET-OMat"}, "values": {"plasma_frequency_eV": 4.1, "rms_fermi_velocity_1e5_m_per_s": 4.81, "resistivity_times_mean_free_path_1e-16_ohm_m2": 14.2, "lowest_plasma_frequency_eV": 2.03, "highest_plasma_frequency_eV": 6.49, "resistivity_times_mean_free_path_along_best_axis_1e-16_ohm_m2": 5.78, "resistivity_times_mean_free_path_along_worst_axis_1e-16_ohm_m2": 53.0}, "ground_state": {"method": "r²SCAN", "program": "dft", "energy_above_hull_meV_per_atom": 0, "magnetic_order": "none"}, "notes_on_the_results": {"notes": ["The plasma frequency is 2.03 eV in the ab plane and 6.49 along c, with a root mean square of 4.10. On their own k-mesh, these sums have 0.59 states per eV and atom at the Fermi level.", "The resistivity times λ is 53.0 × 10⁻¹⁶ Ω m² in the ab plane and 5.78 along c, with a harmonic mean of 14.2."]}, "run_times": {"this_property": ["r²SCAN single point with band energies (9 atoms, 275 k-points, bands at 49 k-points): 26 s on 4 vCPUs (AMD EPYC).", "r²SCAN single point with band energies, 2 runs (9 atoms, 275 k-points): 17 s (bands at 120 k-points) and 37 s (bands at 320 k-points) on 16 vCPUs (AMD EPYC).", "BoltzTraP2, band interpolation and Boltzmann transport, 2 runs (9 atoms, 10 bands): 3 s (49 irreducible k-points) and 4 s (120 irreducible k-points) on 4 vCPUs (AMD EPYC).", "Together these used 17 vCPU-minutes."]}}